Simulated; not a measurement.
{"formula": "Tl2Cd2(SO4)3", "space_group": "P2_13", "property": "the elastic constants, and the bulk, shear and Young's moduli", "method": {"name": "small strains, starting from the crystal as relaxed in optB86b-vdW", "program": "VASP 6.6.1", "run_in": "optB86b-vdW", "as_run": ["VASP strained the relaxed crystal, in optB86b-vdW."], "in_general": "The cell is strained slightly along each independent direction, its atoms are relaxed, and the elastic constants are read from the stresses, in the ground state's own method and magnetic order. The moduli are Hill's means for a dense polycrystal at 0 K. They say how a perfect crystal gives at first, and nothing of when it yields or breaks. Our DFT code, VASP or ABINIT gives the forces and stresses, and our own scripts fit the constants to them. Outside our DFT code they also relax the atoms, and they correct VASP's stress for its cutoff."}, "notes": ["VASP strained the relaxed crystal, in optB86b-vdW."], "structure": {"cell": {"a": 10.346}, "sites": [["Tl", "4a", 0.0595, 0.0595, 0.0595], ["Tl", "4a", 0.8193, 0.8193, 0.8193], ["Cd", "4a", 0.3374, 0.3374, 0.3374], ["Cd", "4a", 0.5823, 0.5823, 0.5823], ["S", "12b", 0.0145, 0.2293, 0.3784], ["O", "12b", 0.0254, 0.595, 0.1608], ["O", "12b", -0.0028, 0.0518, 0.7662], ["O", "12b", 0.0291, 0.8223, 0.2222], ["O", "12b", 0.1006, 0.844, 0.7325]], "relaxed_in": "optB86b-vdW", "starting_structure": "a measured one from the Crystallography Open Database"}, "values": {"bulk_modulus_in_GPa": 36, "shear_modulus_in_GPa": 20, "Young's_modulus_in_GPa": 51}, "notes_on_the_results": {"notes": ["Elastic constants in GPa (atoms relaxed under strains of about 1%): C₁₁ = 65.4, C₁₂ = 21.6, C₄₄ = 19.4.", "A polycrystal, by Hill's mean: bulk modulus 36.2 GPa, shear modulus 20.4 GPa, Young's modulus 51.4 GPa, Poisson's ratio 0.26."]}, "run_times": {"this_calculation": ["The learned potential PET-OMat, finite-difference Hessian to precondition DFT's relaxation, 3 runs (76 atoms): 14 to 85 s each on 4 vCPUs (AMD EPYC), summing to 3.0 min.", "VASP, optB86b-vdW relaxation in a fixed cell for the elastic constants, 3 runs (76 atoms, 3×3×3 k-mesh): from 17 min (2 steps) to 3.8 h (12 steps) on 32 vCPUs (AMD EPYC), summing to 6.4 h.", "Together these used 206 vCPU-hours."]}}